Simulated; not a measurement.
{"property": "XPS core-level shifts at a defect", "host": "α-Al₂O₃", "formula": "Al2O3", "space_group": "R-3c", "defect": "Si on a site of Al", "symbol": "Si_Al(-1)", "charge": -1, "series": ["Core-level shifts of Si in α-Al₂O₃", "Core-level shifts of the host's atoms around a guest on a site of Al in α-Al₂O₃"], "method": "Every value is calculated by DFT, and not measured, in the plane-wave PAW program VASP 6.6.1. The cell has 190 sites, on a lattice from r²SCAN in our DFT code, with one mean-value k-point, a cutoff of 410 eV and the PAW files Al_GW, O and Si_GW. The start is the lowest state of this charge in an earlier search of many sites, shapes and spins, in r²SCAN and HSE06. Its relaxation is in the meta-GGA r²SCAN, as a closed shell. That state's bonds, charges and core levels are used to choose at most three atoms, within 5.5 Å of the defect. On that structure, r²SCAN, the screened hybrid HSE06 and the GGA PBEsol give each one's binding energy as the difference of two total energies (ΔSCF), without and with a whole core hole. Its electron leaves the cell, the valence electrons relax, and the atoms and the other core electrons are held. The hole has no spin, and there is no spin–orbit coupling. Such an energy holds a constant of the PAW file, so only its shift is given, from a reference in the same supercell. Our own code aligns each cell with the perfect one by its far atoms' core levels, and takes out the potential of a charged defect's images, as Kumagai and Oba's point charges (Phys. Rev. B 89, 195205) in the crystal's calculated static permittivity. Bader charges are from critic2, with the smooth valence density summed in the whole density's basins, so they can differ from all-electron ones. The warm-ups start from neutral atoms' density, which in a charged cell draws a harmless warning from VASP's mixer (BRMIX).", "definitions": "A positive shift is to a higher binding energy. It's that between two peaks of one sample, with one Fermi level, in the limit of few defects. A defect that moves the Fermi level also moves all the peaks together, which isn't counted. A charged defect's own potential is counted, with no screening by free carriers or by a nearby defect of the other sign. The initial-state part is from the Kohn–Sham core level in the ground state, and the screening part is the rest, which is negative where the electrons screen the hole better than at the reference. The final state is the one that an SCF with a closed shell reached, and there are no satellites, widths or intensities. Few atoms lie beside a dilute defect, so a shift doesn't show that its peak could be seen. A small v is a vacancy.", "lab_check": "This method missed its lab check, whose mark was a mean miss of 25%. On 36 shifts of a host's atom with one or two known bonds changed, r²SCAN's mean miss was 0.63 eV, or 56% of the measured shifts' mean size (59% in HSE06 and 52% in PBEsol). Of the 34 that were measured at 0.3 eV or more, it gave 33 the right sign and 1 almost no shift, but it gave the smaller shift of Si–H in silicon the wrong sign. All are lines of O, C, Si, Ge or As, so no metal's line was checked, and none was measured at a lone defect in a bulk crystal. They are of the same bond at a surface, at an interface or in a film, where its strain, screening and charge differ. Our shift was too large in 13 of the 14 where our defect was charged (mostly O–H), and too small in 15 of the 22 where it was neutral. On 6 shifts between two forms of a guest, mostly in heavily doped or implanted samples, r²SCAN's mean miss was 2.55 eV (89%), with every sign right. Most of that miss is from two shifts in SiO₂ between forms of opposite charge, which it made about 2.5 times too large.", "known_error": "In our tests in r²SCAN, a cell about twice as large moved 35 shifts at 16 charged defects by a mean 0.02 eV (1.5% of their mean size) and at most 0.08, and 12 shifts at 6 neutral ones by a mean 0.04 eV (6%) and at most 0.15, at a deep defect in silicon. A cutoff of 600 eV with harder PAW files for the light elements moved 20 shifts by a mean 0.01 eV (0.7%). Like atoms' core levels in the perfect cells differ by up to 0.04 eV, and mostly by under 0.01, so a shift of under 0.1 eV means little. Searching 61 defects again, with three times the random moves, found a lower state at 7 of their 183 stable charges (4%).", "notes": ["In our tests on a few gas molecules, the frozen core of this PAW file for Si made Si 2p shifts about 10% larger than all-electron ΔSCF's in PySCF with bonds to F or Cl, and about 20% with bonds to O.", "In our tests on a few gas molecules, the frozen core of this PAW file for Al put two Al 2p shifts a mean 0.15 eV (12%) off all-electron ΔSCF's in PySCF."], "lines": [{"line": "Si 2p", "atom": "Si1", "which": "the defect's own Si", "neighbours_in_r²SCAN": "3 O at 1.72 Å", "Bader_charge_in_r²SCAN_e": 1.75, "against": "the line of Si_Al(+1) in the same crystal", "shift_eV": {"r²SCAN": -3.47, "HSE06": -3.39, "PBEsol": -3.18}, "agreement_between_methods": "The three methods agree on the sign. They span 0.29 eV, or 9% of their mean size.", "parts_in_r²SCAN_eV": {"initial_state": -3.41, "screening": -0.06}, "alignment_and_images_included_in_r²SCAN_eV": -0.64, "reference_sites_in_r²SCAN": [{"neighbours": "6 O at 1.76 to 1.87 Å", "Bader_charge_e": 3.21}]}, {"line": "O 1s", "atom": "O3", "which": "the O whose bonds the defect changes most, or one of several such, which is on or near a site of its own, 1.7 Å from the nearest part of the defect", "neighbours_in_r²SCAN": "1 Si at 1.72 Å and 3 Al at 1.94 to 2.06 Å", "Bader_charge_in_r²SCAN_e": -1.69, "against": "the line of O in the perfect crystal", "shift_eV": {"r²SCAN": 0.24, "HSE06": 0.25, "PBEsol": 0.19}, "agreement_between_methods": "The three methods agree on the sign. They span 0.06 eV, or 26% of their mean size.", "parts_in_r²SCAN_eV": {"initial_state": 0.57, "screening": -0.33}, "alignment_and_images_included_in_r²SCAN_eV": -0.29, "reference_sites_in_r²SCAN": [{"neighbours": "4 Al at 1.86 to 1.97 Å", "Bader_charge_e": -1.67}]}, {"line": "Al 2p", "atom": "Al8", "which": "the Al whose bonds the defect changes most, or one of several such, which is on or near a site of its own, 2.3 Å from the nearest part of the defect", "neighbours_in_r²SCAN": "6 O at 1.99 to 2.05 Å and 1 Si at 2.35 Å", "Bader_charge_in_r²SCAN_e": 2.47, "against": "the line of Al in the perfect crystal", "shift_eV": {"r²SCAN": -0.76, "HSE06": -0.7, "PBEsol": -0.71}, "agreement_between_methods": "The three methods agree on the sign. They span 0.06 eV, or 8% of their mean size.", "parts_in_r²SCAN_eV": {"initial_state": -0.38, "screening": -0.38}, "alignment_and_images_included_in_r²SCAN_eV": -0.27, "reference_sites_in_r²SCAN": [{"neighbours": "6 O at 1.86 to 1.97 Å", "Bader_charge_e": 2.51}]}], "structure_in_r²SCAN": {"shape": "One Si lies between the sites, with 3 O at 1.72 Å. A 6-fold site of Al is empty, 1.35 Å from the Si.", "largest_force_eV_per_Å": 0.03, "triplet_above_the_closed_shell_at_this_structure_and_k_point_eV": 4.03, "nearest_and_most_shifted_atoms": {"columns": "atom, x, y and z (Å from the defect's middle), Bader charge (e), and initial-state shift (eV; Al 2p, O 1s and Si 2p) from its own site in the perfect crystal, or for one of the defect's own atoms from its reference", "rows": ["Si1 0.000 0.000 0.675 +1.75 -3.41", "O2 1.640 -0.075 0.173 -1.69 +0.57", "O3 -0.755 1.458 0.173 -1.69 +0.57", "O4 -0.886 -1.383 0.173 -1.69 +0.57", "O5 0.771 1.337 -2.116 -1.64 -1.53", "O6 -1.543 -0.001 -2.116 -1.64 -1.53", "O7 0.772 -1.337 -2.116 -1.64 -1.53", "Al8 0.000 0.000 3.024 +2.47 -0.38", "Al9 0.000 0.000 -3.148 +2.52 -1.10", "O10 1.028 1.591 2.415 -1.68 -0.59", "O11 0.864 -1.686 2.415 -1.68 -0.59", "O12 -1.892 0.093 2.415 -1.68 -0.59", "Al13 0.029 2.657 -1.210 +2.51 -0.40", "Al14 -2.316 -1.304 -1.210 +2.51 -0.40", "Al15 2.287 -1.354 -1.210 +2.51 -0.40", "Al16 2.438 1.451 1.057 +2.51 -0.11", "Al17 -2.378 1.369 -2.872 +2.50 -0.72", "Al18 2.375 1.375 -2.872 +2.50 -0.72", "Al19 0.003 -2.745 -2.872 +2.50 -0.71", "O20 -0.724 -1.495 -4.194 -1.67 -0.69"]}, "references": {"Si_Al(+1)": "One Si lies on a 6-fold site of Al, with 6 O at 1.76 to 1.87 Å."}, "primitive_cell_Å": ["-4.7596 0.0000 0.0000", "2.3798 -4.1219 0.0000", "-2.3798 1.3740 4.3321"], "supercell_matrix": [[-2, -3, -1], [0, 2, -1], [3, 0, -1]], "nearest_image_Å": 12.7}, "run_times": ["r²SCAN relaxation in VASP, with core levels and a triplet's single point, 2 runs (190 atoms): 410 to 764 s each on 16 vCPUs (AMD EPYC).", "r²SCAN relaxation of the perfect cell in VASP, with core levels and Bader charges (190 atoms): 284 s on 16 vCPUs (AMD EPYC).", "r²SCAN single point in VASP, and its Bader charges in critic2, 3 runs (190 atoms): 206 to 268 s each on 16 vCPUs (AMD EPYC).", "r²SCAN single points without a core hole and with each, in VASP, from a semilocal warm-up, 4 runs (190 atoms): 301 to 692 s each on 16 vCPUs (AMD EPYC).", "HSE06 single point without a core hole, in VASP, from a semilocal warm-up, 3 runs (190 atoms): 970 to 991 s each on 16 vCPUs (AMD EPYC).", "HSE06 single point with a core hole, in VASP, from a semilocal warm-up, 6 runs (190 atoms): 915 to 1,271 s each on 16 vCPUs (AMD EPYC, Intel Xeon).", "PBEsol single points without a core hole and with each, in VASP, from a semilocal warm-up, 4 runs (190 atoms): 177 to 373 s each on 16 vCPUs (AMD EPYC).", "PBEsol single point without a core hole, in VASP, from a semilocal warm-up (190 atoms): 63 s on 16 vCPUs (Intel Xeon)."]}